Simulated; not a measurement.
{"formula": "SrCaGa3", "space_group": "Cmcm", "property": "optical response and colour of a metal", "method": {"name": "r²SCAN", "program": "dft", "known_error": "In our tests on 21 metals, its reflectance near 633 nm missed the measured one by 4 percentage points in the median, but by 19 to 28 in copper, TiN and AuAl₂, and in an earlier test by 38 in VN."}, "notes": ["The spectrum is that of independent particles, without local fields or spin–orbit coupling. The free electrons' damping isn't calculated, but taken as 0.1 eV. The transitions between bands are smeared by 0.1 eV, and their lifetimes, which would smooth peaks and dips, are left out.", "A reflectance is a flat surface's at normal incidence, and the colour is that of its mirror reflection in daylight. They and ε are means over polarisations. The film is free-standing and has that mean ε, and the sunlight is AM1.5G. The sphere is far smaller than the wavelength, and a value for a range is a mean over photon energy. The dip is the lowest clear local minimum from 390 to 750 nm, and its place is only rough.", "The lowest plasmon is taken as the first energy at which ε₁ rises through zero with an ε₂ under 2, or under 5 if that zero is sharp. The strongest peak of energy loss can lie far higher. Over 8 eV ε₁ often grazes zero, so the plasmon can be many eV wide, and another zero could have counted. Its energy hasn't been tested against measurement."], "structure": {"cell": {"a": 4.669, "b": 25.992, "c": 4.288}, "sites": [["Sr", "4c", 0, 0.0722, 0.25], ["Ca", "4c", 0, 0.7962, 0.25], ["Ga", "4c", 0, 0.3795, 0.25], ["Ga", "4c", 0, 0.4761, 0.25], ["Ga", "4c", 0, 0.6717, 0.25]], "relaxed_in": "r²SCAN", "starting_structure": "a calculated one from the Alexandria database"}, "values": {"unscreened_plasma_energy_of_free_electrons_eV": 3.16, "least_unscreened_plasma_energy_over_polarisations_eV": 2.15, "polarisation_of_plasmon_and_onset": "along c", "lowest_plasmon_eV": 11.82, "interband_onset_eV": null, "reflectance_percent": {"450 nm": 40, "550 nm": 51, "633 nm": 53, "650 nm": 52}, "permittivity_at_633_nm": {"ε1": -1.4, "ε2": 19}, "dip_in_reflectance": {"wavelength_nm": 430, "reflectance_percent": 39}, "interband_ε2": {"0.5 eV": 37, "0.75 eV": 21, "1 eV": 9.7, "1.25 eV": 19, "1.5 eV": 19, "2 eV": 18, "3 eV": 9.3, "5 eV": 6.3}, "plasmonic_quality_−ε1/ε2_at_633_nm": 0.07, "colour_CIELAB": {"L*": 76, "a*": 1, "b*": 11, "C*": 11}, "sunlight_absorbed_by_an_opaque_piece_percent": 51, "daylight_through_a_10_nm_film_percent": 33, "width_of_hyperbolic_range_eV": 0.0, "absorption_of_a_small_sphere_in_water_um2_per_um3": {"400 to 700 nm": 20, "700 to 1350 nm": 6.4}, "mean_interband_ε2_from_800_to_2500_nm": 20}, "ground_state": {"method": "r²SCAN", "program": "dft", "energy_above_hull_meV_per_atom": 11, "magnetic_order": "none"}, "notes_on_the_results": {"notes": ["The free electrons' plasma energy is 3.16 eV (3.1 along a, 2.1 along b and 3.9 along c). The plasmon is given for light polarised along c, where the crystal conducts best. That polarisation's ε₁ first rises through zero at 0.99 eV, but with an ε₂ of 15 that is too damped to count as a plasmon. The lowest zero that is sharp, or has little loss, is the plasmon at 11.82 eV.", "Up to 8 eV, the mean ε₂ of the transitions between bands has a local peak of 21 at 1.4 eV. For light polarised along c, the ε₂ of the transitions between bands is already over 1 at 0.3 eV, the lowest energy that is looked at, so no onset is given. A clear window, in which it stays under 1 just above the plasmon, is looked for only where the plasmon lies under 5 eV.", "At 633 nm, by axis, ε is 5.3 + 12i along a, −4.0 + 24i along b and −5.4 + 19i along c. Depending on the polarisation, it reflects 40% along a, 60% along b and 59% along c, a contrast of 20 points.", "Between 0.5 and 5 eV, a small sphere of it in water absorbs with its most prominent peak at 0.94 eV, where its cross-section for each volume is 12 μm² per μm³ and ε is −2.4 + 4.0i for the polarisation that absorbs most. By 5 eV that cross-section has risen further, to 78. The sphere's plasmon needs ε₁ near −3.5 and a small ε₂.", "From 1.37 eV to 5.75 eV, ε₁ is negative for one polarisation and positive for another, and that is the widest of several such stretches. But to count as hyperbolic it has to be larger in size than ε₂ in both, and no such range is 0.05 eV wide. Within that stretch it comes nearest at 3.90 eV, where ε is 5.2 + 9.9i along a, −3.3 + 11i along b and −4.0 + 7.6i along c."]}, "run_times": {"this_property": ["r²SCAN single point with independent-particle optics (10 atoms, 270 k-points, 92 empty bands): 27 min on 4 vCPUs (AMD EPYC)."]}}